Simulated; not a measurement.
{"formula": "FeGeAsO", "space_group": "P4/nmm", "property": "Raman spectrum", "method": {"name": "harmonic modes at Γ, from force constants by displacements in r²SCAN+rVV10", "program": "The DFT code, with our own scripts for the modes and their symmetries", "known_error": "In our tests on 8 metals, half of 23 measured Raman lines were met within 2.1%, but three were 13 to 15% off."}, "notes": ["Only a few kinds of bond are examined in naming a mode's motion, so it may also stretch others.", "The lines' areas aren't calculated.", "The magnetic order has less symmetry than the atoms, and the modes are averaged over its domains, so any splitting that it causes is left out.", "Scattering by magnons is left out.", "The k-points can move a metal's low modes far: in our tests a denser mesh raised one by half in one metal, and made a large imaginary one real in another.", "Wavevectors q are in the reciprocal axes of the conventional cell.", "The remaining notes are on the crystal's structure and ground state.", "r²SCAN+rVV10 can give a metal moments that are too large, or that the real one lacks, and can choose the wrong order."], "caution": "Some of these results are doubtful; see the notes after them.", "structure": {"origin_choice": 2, "cell": {"a": 4.118, "c": 8.888}, "sites": [["Fe", "2c", 0.25, 0.25, 0.4969], ["Ge", "2a", 0.75, 0.25, 0], ["As", "2c", 0.25, 0.25, 0.8326], ["O", "2b", 0.75, 0.25, 0.5]], "relaxed_in": "r²SCAN+rVV10", "starting_structure": "a calculated one from the Open Quantum Materials Database"}, "values": {"lines_allowed_by_symmetry": 8, "strongest_line_cm-1": null, "strongest_line_percent_of_area": null, "strongest_line_efficiency_1e-9_per_cm_per_sr": null, "total_efficiency_1e-9_per_cm_per_sr": null, "lines": [{"frequency_cm-1": 91, "symmetry": "A1g", "kinetic_energy_and_motion": "Fe 100%"}, {"frequency_cm-1": 123, "symmetry": "Eg", "kinetic_energy_and_motion": "As 76%, Ge 24%"}, {"frequency_cm-1": 151, "symmetry": "B1g", "kinetic_energy_and_motion": "Ge 100%"}, {"frequency_cm-1": 169, "symmetry": "A1g", "kinetic_energy_and_motion": "As 100%"}, {"frequency_cm-1": 186, "symmetry": "B1g", "kinetic_energy_and_motion": "O 100%"}, {"frequency_cm-1": 199, "symmetry": "Eg", "kinetic_energy_and_motion": "Fe 95%"}, {"frequency_cm-1": 207, "symmetry": "Eg", "kinetic_energy_and_motion": "Ge 75%, As 24%"}, {"frequency_cm-1": 461, "symmetry": "Eg", "kinetic_energy_and_motion": "O 96%; stretches Fe–O"}], "optical_modes_by_where_symmetry_allows_them": {"Raman": "2A1g + 2B1g + 4Eg", "infrared": "3A2u + 3Eu"}}, "ground_state": {"method": "r²SCAN+rVV10", "program": "dft", "energy_above_hull_meV_per_atom": 460, "magnetic_order": "antiferromagnetic"}, "notes_on_the_results": {"notes": ["In r²SCAN+rVV10 the crystal has no gap, so any laser would be in resonance.", "The lowest frequency is too near zero to tell whether the crystal would distort, since for such a vibration a real one under 20 cm⁻¹ can't be told from an imaginary one.", "Its harmonic spectrum, by frozen waves, has a mode of 57i cm⁻¹ at q = (1/4, 1/4, 1/4), so the crystal may distort at 0 K, and all of this is for the undistorted structure. r²SCAN can invent an imaginary mode in a magnetic metal: in our test it gave a stable ferromagnet (hcp Co) a large one, in two programs.", "The remaining notes are on the crystal's structure and ground state.", "In its magnetic order, a distortion strains the crystal by up to 0.4%, which is averaged out in the structure that is given."]}, "run_times": {"this_property": ["r²SCAN+rVV10 finite-difference Γ-point phonons with their ground state (16 atoms, 288 k-points, spin-polarised): 34 min on 16 vCPUs (AMD EPYC)."]}}